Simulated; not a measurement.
{"property": "core-level binding energies and their shifts (XPS)", "surface": "bare NiAl(110)", "species": "iPrOH (isopropanol), adsorbed whole. Its O is bonded to 1 Al of the surface.", "structure_from": "r²SCAN+rVV10 in our DFT code relaxed it, after a search with a learned potential. It's the lowest structure found in which the adsorbate stays whole, and its reactions, which may lead lower, weren't searched for. In that functional it lies at -0.94 eV from the clean slab and the free adsorbate.", "series": ["Core levels after adsorption of water and the alcohols, ROH, on bare NiAl(110), changing the group R", "Core levels after adsorption of iPrOH on bare silicides and aluminides, changing the compound"], "slab": "The slab was cut from the bulk crystal, with 4 atomic layers. The lowest 2 are held at the bulk's places. Here its cell has 32 Ni, 32 Al, 3 C, O and 8 H in all, on 0.92 nm², which makes 1.08 of the added species per nm².", "definition": "A binding energy is the energy that takes one electron out of that atom's core shell, with the other electrons relaxed and the nuclei held, as in the main line of an X-ray photoelectron spectrum (XPS). It counts from the Fermi level. For a shift from a gas, the clean face's work function is added. A shift is this line less the other, so that a positive one is a higher binding energy. Its initial-state part is the change in the depth of the shell's Kohn–Sham level without a hole, and its final-state part is the rest, which is negative where the hole is better screened. Satellites, multiplets and vibrations are left out.", "method": "Plane-wave PAW DFT in VASP 6.6.1, in r²SCAN, RPBE and PBEsol, all on that one structure, with a cutoff of 450 eV, real-space projectors, Gaussian smearing of 0.15 eV, a Γ-centred 3×3 mesh, and the Coulomb kernel cut off across the vacuum. The PAW files are Ni, Al_GW, C, O and H. Each energy is the difference of two self-consistent total energies, with and without the hole (ΔSCF). The hole is spherical and has no spin, and the rest of the core is frozen. The runs have no spin. The electron goes to the Fermi level. Our own classical correction, for a charge and its mirror image with the calculated dipole, takes out the repulsion of the hole's periodic images. Charges are Bader's, from critic2, and count the hole's own. They're only a rough guide to a shift, since a hole makes its atom's basin swell, and the border between two atoms of one element moves easily. So a species' gain of Bader electrons overstates what the hole draws from the slab, most of all where its atom is bonded to the surface. A bond here is a distance within about 0.4 Å of the sum of two covalent radii.", "scale": "The calculation gives only differences, so each functional is made to match one measured line of each element, which no shift depends on: O 1s at 539.9 eV in H2O gas (as given by Ozaki et al., 2016); C 1s at 290.84 eV in CH4 gas (as given by Wang and Chong, 2025); Al 2p3/2 at 72.7 eV from the Fermi level in aluminium (as given by Preobrajenski et al., 2021); Ni 2p3/2 at 852.8 eV from the Fermi level in NiAl (as given by Hsu et al., 1988).", "known_errors": "Our lab check was on faces of metals, clean and with atoms or small molecules. r²SCAN missed 19 measured shifts of the substrate's own top atoms by 0.07 eV on average, or 20% of their mean size (RPBE by 0.06 eV and PBEsol by 0.06 eV), and by 0.1 at most, and had the right sign in 15 of the 15 of 0.2 eV or more. It missed 34 binding energies by 0.20 eV on average, or 0.05% (RPBE by 0.26 eV and PBEsol by 0.27 eV), and by 0.7 at most. In a change of those from one species or surface to another it missed by 0.29 eV, or 23% of the changes' mean size. That met our own marks. It had no case like this one, with such a species on this sort of substrate, so these values' errors may be larger. The scale of Al is set in a metallic crystal, and carries over to other materials less well. On such scales r²SCAN's binding energies of gases were off from measurements by -0.1 to +0.1 eV for Sn, -1.2 to -0.3 eV for Ti, -1.1 to -0.3 eV for Cr, +0.3 to +0.4 eV for Fe and +0.2 to +0.9 eV for Co (at most 0.3%), and no other element was tested. A distance between such a line and another element's has that error too, and shifts between like compounds should be surer. On the molecules by which we chose the PAW files, r²SCAN's shifts differed on average from those of all-electron PySCF, whose whole core relaxes, by 0.03 eV for O (2%; 8 molecules; 0.05 eV in the final-state part alone), 0.05 eV for C (1%; 10 molecules; 0.03 eV in the final-state part alone), 0.15 eV for Al (6%; 6 molecules; 0.09 eV in the final-state part alone) and 0.08 eV for Ni (8%; 3 molecules; 0.23 eV in the final-state part alone). In tests on Al, Cu or Ru, a line moved by 0.02 eV on average and 0.07 at most with the holes twice as far apart, at the same coverage (6 holes, in PBEsol); by 0.01 eV on average and 0.02 at most with a finer k-mesh (6 holes, in PBEsol); by 0.04 eV on average and 0.14 at most with a cutoff of 600 eV and exact projectors (6 holes, in r²SCAN). At the top of a tall species the holes' distance moved one by 0.11 eV. No thicker slab of a metal was tested. No shift of a surface species from a free molecule was checked against measurements, and such a one also has the error of the face's vacuum level. The lines are for this coverage, and include the field of the species in the other cells. In three PBEsol tests outside metals, a quarter of the coverage moved a line by 0.14 to 0.37 eV, or 14 to 27% of the species' change to the vacuum level. A line also depends on its structure: bonds 0.02 Å shorter moved one molecule's Hf 4f by 0.22 eV.", "substrate": {"about": "Its own lines are of a hole in a supercell of 128 atoms of the bulk crystal, at the slab's calculated lattice. The scales' crystals have lattices of their own, so even a pure metal's line can differ a little from the one that sets its scale.", "binding_energy_eV": {"Ni 2p3/2": {"r²SCAN": 852.87, "RPBE": 852.87, "PBEsol": 852.87}, "Al 2p3/2": {"r²SCAN": 72.42, "RPBE": 72.48, "PBEsol": 72.46}}, "clean_face's_work_function_eV": {"r²SCAN": 4.83, "RPBE": 4.62, "PBEsol": 4.81}, "work_function_with_the_species_in_r²SCAN_eV": 3.61}, "lines": [{"line": "O 1s", "atom": "O1", "which_is": "O in iPrOH, bonded to H and C, and to Al of the surface", "atoms_like_it_with_itself": 1, "bond_lengths_ang": {"H": [0.97], "C": [1.48], "surface Al": [1.98]}, "height_over_the_clean_face's_outermost_heavy_atom_ang": 2.1, "binding_energy_eV": {"r²SCAN": 533.63, "RPBE": 533.59, "PBEsol": 533.63}, "shifts": [{"from": "free iPrOH's O bonded to H and C", "eV": {"r²SCAN": -0.04, "RPBE": -0.25, "PBEsol": -0.12}, "initial-state_part_in_r²SCAN_eV": 2.85, "final-state_part_in_r²SCAN_eV": -2.89}], "in_r²SCAN": {"bader_charge_without_and_with_the_hole_e": [-1.31, -0.94], "species'_gain_of_bader_electrons_with_the_hole": 0.38, "correction_for_the_hole's_images_already_included_eV": -0.06}}, {"line": "C 1s", "atom": "C2", "which_is": "C in iPrOH, bonded to H, O and 2 C", "atoms_like_it_with_itself": 1, "bond_lengths_ang": {"H": [1.1], "O": [1.48], "C": [1.51, 1.51]}, "height_over_the_clean_face's_outermost_heavy_atom_ang": 3.1, "doubt": "With a hole in every cell the work function is under 2 eV, so the species probably draws too many electrons. In one such test, putting the holes twice as far apart cut those by 30%, and the line by 0.11 eV.", "binding_energy_eV": {"r²SCAN": 286.93, "RPBE": 286.86, "PBEsol": 286.87}, "shifts": [{"from": "free iPrOH's C bonded to H, O and 2 C", "eV": {"r²SCAN": -0.49, "RPBE": -0.69, "PBEsol": -0.62}, "initial-state_part_in_r²SCAN_eV": 1.73, "final-state_part_in_r²SCAN_eV": -2.22}], "in_r²SCAN": {"bader_charge_without_and_with_the_hole_e": [0.38, -0.63], "species'_gain_of_bader_electrons_with_the_hole": 0.42, "correction_for_the_hole's_images_already_included_eV": -0.12}}, {"line": "C 1s", "atom": "C3", "which_is": "C in iPrOH, bonded to 3 H and C", "atoms_like_it_with_itself": 1, "bond_lengths_ang": {"H": [1.09, 1.09, 1.09], "C": [1.51]}, "height_over_the_clean_face's_outermost_heavy_atom_ang": 3.7, "doubt": "With a hole in every cell the work function is under 2 eV, so the species probably draws too many electrons. In one such test, putting the holes twice as far apart cut those by 30%, and the line by 0.11 eV.", "binding_energy_eV": {"r²SCAN": 285.47, "RPBE": 285.55, "PBEsol": 285.45}, "shifts": [{"from": "free iPrOH's C bonded to 3 H and C (the mean of 2 such atoms, at 290.64 eV in r²SCAN, which lie from 290.56 to 290.73)", "eV": {"r²SCAN": -0.35, "RPBE": -0.46, "PBEsol": -0.42}, "initial-state_part_in_r²SCAN_eV": 1.32, "final-state_part_in_r²SCAN_eV": -1.67}], "in_r²SCAN": {"bader_charge_without_and_with_the_hole_e": [0.02, -1.12], "species'_gain_of_bader_electrons_with_the_hole": 0.3, "correction_for_the_hole's_images_already_included_eV": -0.24}}, {"line": "C 1s", "atom": "C4", "which_is": "C in iPrOH, bonded to 3 H and C", "atoms_like_it_with_itself": 1, "bond_lengths_ang": {"H": [1.09, 1.09, 1.09], "C": [1.51]}, "height_over_the_clean_face's_outermost_heavy_atom_ang": 4.0, "doubt": "With a hole in every cell the work function is under 2 eV, so the species probably draws too many electrons. In one such test, putting the holes twice as far apart cut those by 30%, and the line by 0.11 eV. The hole draws much of an electron from the slab, although it lies over 4 Å above the surface. That state may be weak in a spectrum, whose main line would then lie higher.", "binding_energy_eV": {"r²SCAN": 286.02, "RPBE": 286.0, "PBEsol": 285.94}, "shifts": [{"from": "free iPrOH's C bonded to 3 H and C (the mean of 2 such atoms, at 290.64 eV in r²SCAN, which lie from 290.56 to 290.73)", "eV": {"r²SCAN": 0.2, "RPBE": -0.01, "PBEsol": 0.07}, "initial-state_part_in_r²SCAN_eV": 1.67, "final-state_part_in_r²SCAN_eV": -1.47}], "in_r²SCAN": {"bader_charge_without_and_with_the_hole_e": [-0.01, -1.14], "species'_gain_of_bader_electrons_with_the_hole": 0.41, "correction_for_the_hole's_images_already_included_eV": -0.17}}, {"line": "Al 2p3/2", "atom": "Al5", "which_is": "surface Al bonded to 6 Ni and 2 Al, and to O of the species", "atoms_like_it_with_itself": 1, "bond_lengths_ang": {"Ni": [2.5, 2.51, 2.51, 2.52, 2.66, 2.66], "Al": [2.87, 2.89], "species O": [1.98]}, "height_over_the_clean_face's_outermost_heavy_atom_ang": 0.2, "binding_energy_eV": {"r²SCAN": 72.84, "RPBE": 72.89, "PBEsol": 72.86}, "shifts": [{"from": "the substrate's own line", "eV": {"r²SCAN": 0.42, "RPBE": 0.41, "PBEsol": 0.41}, "initial-state_part_in_r²SCAN_eV": 0.5, "final-state_part_in_r²SCAN_eV": -0.08}], "in_r²SCAN": {"bader_charge_without_and_with_the_hole_e": [1.77, 0.36], "correction_for_the_hole's_images_already_included_eV": 0.0}}], "agreement_of_the_functionals": {"shifts_whose_sign_they_agree_on": 3, "shifts_whose_sign_they_disagree_on": 0, "other_shifts_within_0.1_eV_of_zero_in_one_or_more": 2, "their_mean_span": "0.15 eV, or 48% of the shifts' mean size"}, "clean_face's_top_atoms'_binding_energies_in_r²SCAN_eV": ["Al bonded to 6 Ni and 4 Al, 0.0 Å deep: 72.25", "Al bonded to 8 Ni and 6 Al, 2.1 Å deep: 72.27"], "structure": {"about": "In Å, with z along the outward normal. The atoms with lines are numbered, and the rest of the species and the slab's nearest atoms follow.", "cell_ang": [[11.43, 0.0, 0.0], [-5.715, 8.082, 0.0], [0.0, 0.0, 21.0]], "atoms": ["O1 0.00 0.00 0.00", "C2 0.54 1.00 0.95", "C3 -0.63 1.69 1.60", "C4 1.48 0.30 1.91", "Al5 -0.02 0.19 -1.97", "H 0.94 -0.45 2.49", "H 2.30 -0.18 1.37", "H 1.90 1.02 2.60", "H 1.10 1.70 0.32", "H -1.28 2.12 0.83", "H -1.21 0.99 2.20", "H -0.27 2.49 2.24", "H 0.32 -0.89 0.20", "Ni -1.45 2.21 -2.34", "Ni -1.45 -1.84 -2.34", "Ni 1.42 2.21 -2.34", "Ni 1.43 -1.84 -2.34", "Ni -1.43 0.18 -4.23", "Ni 1.39 0.18 -4.23", "Al -2.89 0.18 -2.15", "Al 2.86 0.18 -2.16", "Al -0.02 2.21 -4.23", "Al -0.01 -1.84 -4.23"]}, "run_times": ["the ground state of a slab in VASP, in PBEsol and then RPBE and then r²SCAN (76 atoms): 1,133 s on 16 vCPUs (AMD EPYC).", "a core hole of a slab in VASP, in PBEsol and then RPBE and then r²SCAN, 5 runs (76 atoms): 710 to 2,318 s each on 16 vCPUs (AMD EPYC, Intel Xeon)."]}